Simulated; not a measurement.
{"formula": "Ta2Se3S6", "space_group": "P-1", "property": "Bader charges", "method": {"name": "r²SCAN+rVV10, with Bader's analysis of the density", "program": "our DFT code", "known_error": "In our tests on over 100 crystals, our DFT code's and VASP's mean charges of an element differed by 0.01 e in the median, and by about 0.3 e at most, in perchlorates, where our DFT code's match a calculation with all the electrons."}, "notes": ["Sites are numbered by element in the order of the structure's list, and are given only where an element's atoms differ by 0.05 e or more.", "A Bader charge is not an oxidation state: in a salt it's usually smaller, and in an alloy it also counts how the atoms share the space.", "Our own script averages the atoms' charges, and gives any maximum of the density on a bond between two like atoms of a non-metal or metalloid to those atoms.", "The values leave out spin–orbit coupling."], "caution": "The crystal's structure or ground state is in some doubt; see the notes after the results.", "values": {"mean_charges_e": {"Ta": 2.16, "Se": 0.13, "S": -0.79}, "charges_of_unlike_sites_e": {"Se1": 0.16, "Se2": 0.09, "Se3": 0.15, "S1": -0.87, "S2": -0.87, "S3": -0.63, "S4": -0.86, "S5": -0.64, "S6": -0.85}, "mean_basin_volumes_Å3": {"Ta": 12.0, "Se": 30.6, "S": 27.0}}, "structure": {"cell": {"a": 6.125, "b": 6.225, "c": 16.832, "alpha": 82.53, "beta": 87.18, "gamma": 61.82}, "sites": [["Ta", "2i", 0.1948, 0.1158, 0.4989], ["Ta", "2i", 0.3036, 0.3877, 0.9969], ["Se", "2i", 0.0428, 0.4721, 0.7039], ["Se", "2i", 0.3163, 0.0681, 0.7508], ["Se", "2i", 0.3303, 0.9354, 0.2017], ["S", "2i", 0.0001, 0.611, 0.0873], ["S", "2i", 0.122, 0.8983, 0.4101], ["S", "2i", 0.1445, 0.4764, 0.5746], ["S", "2i", 0.3736, 0.6679, 0.9105], ["S", "2i", 0.3576, 0.9709, 0.0688], ["S", "2i", 0.4846, 0.2024, 0.4203]], "relaxed_in": "r²SCAN+rVV10", "starting_structure": "a calculated one from the Alexandria database"}, "ground_state": {"method": "r²SCAN+rVV10", "program": "our DFT code", "energy_above_hull_meV_per_atom": 86, "magnetic_order": "none"}, "notes_on_the_results": {"notes": ["The remaining notes are on the crystal's structure and ground state.", "At its size, the gap in r²SCAN+rVV10 is typically 20 to 40% too narrow, by our tests, and can be under half the real one."]}, "run_times": {"this_property": ["Our DFT code, r²SCAN+rVV10 single point with Bader charges (22 atoms, 72 k-points): 34 s on 16 vCPUs (AMD EPYC)."]}}